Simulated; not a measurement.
{"formula": "Hf(P2S6)2", "space_group": "I4_1/a", "property": "electric field gradients and quadrupole couplings", "method": {"name": "r²SCAN", "program": "dft", "known_error": "In our tests on 74 crystals, 83 quadrupole couplings of various elements lay typically 10% from the measured ones, and within 25% four times in five, though small ones can be far off."}, "notes": ["The gradients are for atoms at rest. Vzz is the tensor's principal value of largest size. A coupling is the size of eQVzz/h, for the isotope's tabulated quadrupole moment Q (Stone, IAEA, INDC(NDS)-0833, 2021). A site's number counts its element's sites in the structure's order.", "Spin–orbit coupling is left out, which can move the gradients at and beside Hf. In our tests it moved some heavy elements' by next to nothing, and Bi's in Bi₂Se₃ by over half.", "The remaining notes are on the crystal's structure and ground state.", "The gap in r²SCAN is typically 20 to 30% too narrow, by our tests."], "caution": "Some of these results are doubtful; see the notes after them.", "values": {"sites": {"Hf": {"Vzz_1e21_V_per_m2": 1.08, "asymmetry": 0.0, "isotope": "177Hf", "quadrupole_coupling_size_MHz": 88.0, "highest_NQR_line_MHz": 18.9}, "P": {"Vzz_1e21_V_per_m2": -3.27, "asymmetry": 0.6}, "S1": {"Vzz_1e21_V_per_m2": -20.4, "asymmetry": 0.81, "Vzz_axis": "at 88° to its shortest bond (to P)", "isotope": "33S", "quadrupole_coupling_size_MHz": 34.2, "highest_NQR_line_MHz": 18.9}, "S2": {"Vzz_1e21_V_per_m2": 17.9, "asymmetry": 0.29, "Vzz_axis": "towards a neighbouring P", "isotope": "33S", "quadrupole_coupling_size_MHz": 30.1, "highest_NQR_line_MHz": 15.2}, "S3": {"Vzz_1e21_V_per_m2": 18.6, "asymmetry": 0.19, "Vzz_axis": "at 13° to its shortest bond (to P)", "isotope": "33S", "quadrupole_coupling_size_MHz": 31.3, "highest_NQR_line_MHz": 15.7}}}, "structure": {"origin_choice": 2, "cell": {"a": 12.894, "c": 9.678}, "sites": [["Hf", "4a", 0, 0.25, 0.125], ["P", "16f", 0.0063, 0.0696, 0.3786], ["S", "16f", 0.0717, 0.4232, 0.5732], ["S", "16f", 0.0724, 0.3638, 0.9037], ["S", "16f", 0.0881, 0.424, 0.2138]], "relaxed_in": "r²SCAN", "starting_structure": "a guess, made by putting other elements into another crystal's structure, and relaxing or resizing it with learned potentials"}, "ground_state": {"method": "r²SCAN", "program": "dft", "energy_above_hull_meV_per_atom": 7, "magnetic_order": "none"}, "notes_on_the_results": {"notes": ["By Löwdin's projections, S1's p orbital along the axis of Vzz holds 1.80 electrons, and the two across it 1.27 each on average; S2's p orbital along the axis of Vzz holds 1.16 electrons, and the two across it 1.68 each on average; S3's p orbital along the axis of Vzz holds 1.14 electrons, and the two across it 1.67 each on average. These counts move charge from anions to cations, so they compare only between sites with like neighbours, and to about 0.03 electron. In our tests such counts followed large changes of a gradient, but not always those of about 10%.", "Where the asymmetry is near 1, Vzz's sign and axis say little."]}, "run_times": {"this_property": ["r²SCAN single point with electric field gradients (34 atoms, 45 k-points): 10 s on 16 vCPUs (AMD EPYC).", "r²SCAN single point (34 atoms, 45 k-points): 15 s on 16 vCPUs (AMD EPYC).", "Together these used 6.7 vCPU-minutes."]}}